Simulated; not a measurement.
{"formula": "Ba3Y2O5F2", "space_group": "I4/mmm", "property": "relaxed structure and formation energy", "method": {"name": "r²SCAN", "program": "dft", "known_error": "On oxides and halides in our tests, it missed measured formation enthalpies by 0.07 eV per atom and volumes by 1% on average. Its competing phases and elements may have used any of our builds. Put on one zero, their energies agreed within 0.13 meV per atom in nine of ten, but about one magnetic run in fifty ended in another state."}, "notes": ["The hull is built from a list of measured and predicted phases of these elements, in the same method. Most of those were relaxed by a learned potential and then loosely by DFT, which in a few left the potential's cell as it was.", "In our tests the cohesive energies of 22 transition metals missed by 0.4 eV per atom on average, and a compound carries its elements' errors in proportion.", "A label such as Ba1 counts that element's sites, in the structure's order.", "The formation energy is relative to bcc Ba, hcp Y (ferromagnetic in r²SCAN, unlike the real metal; the moments lower that metal by about 40 meV per Y atom), O₂ molecules and F₂ molecules.", "Our list of phases has no other structure of this formula, so none was compared.", "The gap in r²SCAN is typically 20 to 30% too narrow, by our tests."], "caution": "Some of these results are doubtful; see the notes after them.", "values": {"formation_energy_eV_per_atom": -3.576, "energy_above_hull_meV_per_atom": 21, "cohesive_energy_eV_per_atom": 6.1, "band_gap_eV": 4.27, "gap_is_direct": true, "least_direct_gap_eV": 4.27, "density_g_per_cm3": 5.4, "volume_Å3_per_atom": 18.13, "magnetic_order": "none", "dimensions_of_bonding": 3, "is_polar": false, "nearest_neighbours_Å": {"Y–O": 2.15, "Y–F": 2.46, "Ba–F": 2.66, "Ba–O": 2.69}, "neighbours": {"Ba1": "12 O (4 at 3.11 and 8 at 3.27 Å) [BaO₁₂ cuboctahedron]", "Ba2": "5 F (1 at 2.66 and 4 at 3.18 Å) and 4 O at 2.69 Å", "Y": "5 O (1 at 2.15 and 4 at 2.22 Å) and 1 F at 2.46 Å [YO₅F octahedron, uneven bonds, angles 83 to 97°]", "O1": "2 Y at 2.15 Å (180° apart) and 4 Ba at 3.11 Å", "O2": "2 Y at 2.22 Å (166° apart) and 4 Ba (2 at 2.69 and 2 at 3.27 Å)", "F": "1 Y at 2.46 Å and 5 Ba (1 at 2.66 and 4 at 3.18 Å)"}, "shortest_distances_of_other_pairs_Å": {"Ba–Y": 3.6, "Ba–Ba": 3.97}, "lowest_mixture_of_other_formulas": [{"formula": "BaY2O4", "space_group": "Pnma", "share_of_atoms": 0.583, "formation_energy_eV_per_atom": -3.585, "structure_is_from": "the Materials Project"}, {"formula": "BaF2", "space_group": "Fm-3m", "share_of_atoms": 0.25, "formation_energy_eV_per_atom": -4.183, "structure_is_from": "the Materials Project"}, {"formula": "BaO", "space_group": "Fm-3m", "share_of_atoms": 0.167, "formation_energy_eV_per_atom": -2.759, "structure_is_from": "the Materials Project"}], "energy_above_that_mixture_meV_per_atom": 21}, "structure": {"cell": {"a": 4.399, "c": 22.491}, "sites": [["Ba", "2a", 0, 0, 0], ["Ba", "4e", 0, 0, 0.1765], ["Y", "4e", 0, 0, 0.4043], ["O", "2b", 0, 0, 0.5], ["O", "8g", 0, 0.5, 0.1075], ["F", "4e", 0, 0, 0.2947]], "relaxed_in": "r²SCAN", "before_relaxation": {"source": "a calculated one, made by putting other elements into a structure from the Materials Project or the Crystallography Open Database and relaxing it with the learned potential PET-OMat", "space_group": "I4/mmm", "cell": {"a": 4.433, "c": 22.725}, "sites": [["Ba", "2a", 0, 0, 0], ["Ba", "4e", 0, 0, 0.1762], ["Y", "4e", 0, 0, 0.4049], ["O", "2b", 0, 0, 0.5], ["O", "8g", 0, 0.5, 0.1069], ["F", "4e", 0, 0, 0.2945]]}}, "notes_on_the_results": {"notes": ["A learned potential took the relaxation's first steps, and DFT finished it. Its relaxation looked for no distortion of lower symmetry, except any that an order of spins or orbitals brings. A separate calculation of its harmonic phonons, in the same method, gave an imaginary mode. That may mean that the crystal would distort at 0 K. These values are for the structure as given.", "Through its 12 O, Ba1 shares faces with 6 Ba and 8 Y, and corners with 12 Ba. Through its 4 O and 5 F, Ba2 shares faces with 5 Ba and 4 Y, edges with 4 Ba, and corners with 8 Ba and 1 Y. Through its 5 O and 1 F, Y shares faces with 8 Ba, and corners with 1 Ba and 5 Y (Y–O–Y 166 to 180°).", "No moments survive from a start with parallel spins.", "The band gap is direct, at Γ. The valence bands are as high at the zone-boundary point k = (0, 0, 1), to within 0.01 eV. Here k is in the reciprocal axes of the conventional cell."]}, "run_times": {"relaxation_and_ground_state": ["The learned potential PET-MAD, first guess at the structure, which DFT may not use (12 atoms): 11 s on 4 vCPUs (AMD EPYC).", "r²SCAN single point, 2 runs (12 atoms): 6 s (49 k-points, spin-polarised) and 7 s (243 k-points) on 4 vCPUs.", "r²SCAN relaxation (12 atoms, 49 k-points, 5 steps): 7 s on 4 vCPUs (AMD EPYC).", "r²SCAN single point with band energies, 2 runs (12 atoms, 49 k-points): 5 s (bands at 6 k-points) and 8 s (bands at 47 k-points) on 4 vCPUs (AMD EPYC).", "Together these used 2.9 vCPU-minutes."]}}